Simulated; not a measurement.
{"formula": "Ni2Pt9Zn", "space_group": "P4/mmm", "property": "magnetocrystalline anisotropy and orbital moments", "method": {"name": "r²SCAN with spin–orbit coupling, in the projected form, by second variation, summed by tetrahedra", "program": "dft", "known_error": "On 20 ferromagnetic metals in our tests, given their measured structures and orders, it had the measured easy direction for 16 and the anisotropy constant within a factor of two for 10, but another order can reverse its sign. r²SCAN has no unique form for spins that can tilt. On 60 random magnets with small cells, in the DFT code but with smearing, older PAW data and coarser k-meshes, the spin–orbit part in its multicollinear form, which we trust less, differed from the projected form's by a median of 21%, and had the other sign for 6. In the projected form, second variation came within 10% of self-consistent runs for 56 of the 58 of those that had both."}, "notes": ["The anisotropy is for 0 K, and includes the dipolar energy. We haven't tested the orbital moments against measurements.", "The remaining notes are on the crystal's structure and ground state.", "r²SCAN can give a metal moments that are too large, or that the real one lacks, and can choose the wrong order."], "caution": "Some of these results are doubtful; see the notes after them.", "values": {"anisotropy_constant_MJ_per_m3": 0.33, "anisotropy_energy_meV_per_magnetic_atom": 0.18, "easy_axis": "c", "direction_is_clear_of_the_k_point_error": true, "orbital_moments_μB": {"spins along c": {"Ni": 0.022}, "spins along a": {"Ni": 0.024}}}, "structure": {"cell": {"a": 3.862, "c": 11.61}, "sites": [["Ni", "2g", 0, 0, 0.3359], ["Pt", "1c", 0.5, 0.5, 0], ["Pt", "2e", 0, 0.5, 0.5], ["Pt", "2h", 0.5, 0.5, 0.3342], ["Pt", "4i", 0, 0.5, 0.1695], ["Zn", "1a", 0, 0, 0]], "relaxed_in": "r²SCAN", "starting_structure": "a calculated one from the Alexandria database"}, "ground_state": {"method": "r²SCAN", "program": "dft", "energy_above_hull_meV_per_atom": 13, "magnetic_order": "antiferromagnetic"}, "notes_on_the_results": {"notes": ["In the calculated order, spins are opposed in all of the Ni–Ni pairs at 3.81 Å and in all at 3.86 Å. The real crystal's pattern can be another.", "Spin–orbit coupling is added to the collinear state by second variation. In r²SCAN the spin moments within atomic spheres are Ni ±1.04 μB.", "The easy axis is c. Spins at right angles to it, along a, cost 0.178 meV per magnetic atom more, so K = 0.330 MJ/m³, to within about 0.146 from the k-points and how they are summed.", "In meV per magnetic atom, the energy along a less that along c is made of +0.037 from spin–orbit coupling in second variation with smearing, +0.140 from removing the smearing and +0.001 from the dipolar fields between the atoms (without a sample's shape). Half the change in each element's spin–orbit energy is Ni +0.072, Pt −0.255, Zn −0.001. That splits what two elements cause together equally between them, and would add up to the first part if second order were exact. Here the shares add up to −0.183, which is far from it, so they are at best a rough guide to which element causes the anisotropy.", "Orbital moments are means over a site's atoms, projected on orthogonalised (Löwdin) atomic orbitals, in second variation, and positive where parallel to the atom's spin.", "The elements' parts add up to far more than the first part, as second order isn't enough, so second variation may be far off a self-consistent result.", "The dipolar part is summed over the spin density of the run without spin–orbit coupling. It leaves out each atom's field on itself, taking an atom to be all the points that lie nearest to it.", "In its projected form, r²SCAN sees the spin density only along the direction that is being tested, so a tilt of the spins away from that direction has no exchange field.", "By the DFT code's own check, second variation's spin–orbit part may be off even in sign, through terms of higher order in the coupling or too coarse a k-mesh.", "By the DFT code's own check, the state without spin–orbit coupling may be unstable. No lower one was sought, and it could have another anisotropy.", "The finest k-mesh has 3,969 points. The directions' energies are summed on it by tetrahedra, which have no smearing but converge more slowly with the k-mesh. The density, the spin and orbital moments and the elements' shares have a Gaussian smearing of 0.1 eV. The PAW data and the cutoff, of 627 eV, are the defaults of the DFT code."]}, "run_times": {"this_property": ["r²SCAN single point (24 atoms, 147 k-points, spin-polarised): 2.4 min on 8 vCPUs (Intel Xeon).", "NumPy and SciPy, dipolar sum over the spin density: 22 s on 8 vCPUs (Intel Xeon).", "r²SCAN single point with force-theorem magnetic anisotropy, continued from the converged state, 2 runs (24 atoms, 147 k-points, spin-polarised): 11 min (1,176-point k-mesh for the non-self-consistent bands) and 18 min (3,969-point k-mesh for the non-self-consistent bands) on 8 vCPUs (Intel Xeon).", "Together these used 4.2 vCPU-hours."]}}